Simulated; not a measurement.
{"formula": "Ca2RuInN", "space_group": "P4/mmm", "property": "optical response and colour of a metal", "method": {"name": "r²SCAN", "program": "dft", "known_error": "In our tests on 21 metals, its reflectance near 633 nm missed the measured one by 4 percentage points in the median, but by 19 to 28 in copper, TiN and AuAl₂, and in an earlier test by 38 in VN."}, "notes": ["The spectrum is that of independent particles, without local fields or spin–orbit coupling. The free electrons' damping isn't calculated, but taken as 0.1 eV. The transitions between bands are smeared by 0.1 eV, and their lifetimes, which would smooth peaks and dips, are left out.", "A reflectance is a flat surface's at normal incidence, and the colour is that of its mirror reflection in daylight. They and ε are means over polarisations. The film is free-standing and has that mean ε, and the sunlight is AM1.5G. The sphere is far smaller than the wavelength, and a value for a range is a mean over photon energy.", "The lowest plasmon is taken as the first energy at which ε₁ rises through zero with an ε₂ under 2, or under 5 if that zero is sharp. The strongest peak of energy loss can lie far higher. Over 8 eV ε₁ often grazes zero, so the plasmon can be many eV wide, and another zero could have counted. Its energy hasn't been tested against measurement."], "structure": {"cell": {"a": 5.051, "c": 3.829}, "sites": [["Ca", "2e", 0, 0.5, 0.5], ["Ru", "1a", 0, 0, 0], ["In", "1c", 0.5, 0.5, 0], ["N", "1b", 0, 0, 0.5]], "relaxed_in": "r²SCAN", "starting_structure": "a calculated one from the Alexandria database"}, "values": {"unscreened_plasma_energy_of_free_electrons_eV": 4.51, "least_unscreened_plasma_energy_over_polarisations_eV": 3.99, "polarisation_of_plasmon_and_onset": "across c", "lowest_plasmon_eV": 8.74, "interband_onset_eV": null, "reflectance_percent": {"450 nm": 64, "550 nm": 65, "633 nm": 66, "650 nm": 66}, "permittivity_at_633_nm": {"ε1": -11, "ε2": 17}, "interband_ε2": {"0.5 eV": 23, "0.75 eV": 54, "1 eV": 35, "1.25 eV": 28, "1.5 eV": 29, "2 eV": 16, "3 eV": 5.1, "5 eV": 5.6}, "plasmonic_quality_−ε1/ε2_at_633_nm": 0.67, "colour_CIELAB": {"L*": 85, "a*": 0, "b*": 1, "C*": 1}, "sunlight_absorbed_by_an_opaque_piece_percent": 36, "daylight_through_a_10_nm_film_percent": 30, "width_of_hyperbolic_range_eV": 0.16, "absorption_of_a_small_sphere_in_water_um2_per_um3": {"400 to 700 nm": 25, "700 to 1350 nm": 5.3}, "mean_interband_ε2_from_800_to_2500_nm": 37}, "ground_state": {"method": "r²SCAN", "program": "dft", "energy_above_hull_meV_per_atom": 83, "magnetic_order": "none"}, "notes_on_the_results": {"notes": ["The free electrons' plasma energy is 4.51 eV (4.7 across c and 4.0 along c). The plasmon is given for light polarised across c, where the crystal conducts best. That polarisation's ε₁ first rises through zero at 1.03 eV, but with an ε₂ of 13 that is too damped to count as a plasmon. The lowest zero that is sharp, or has little loss, is the plasmon at 8.74 eV.", "Up to 8 eV, the mean ε₂ of the transitions between bands has local peaks of 56 at 0.8 eV, 5.6 at 5.0 eV and 4.5 at 6.6 eV. For light polarised across c, the ε₂ of the transitions between bands is already over 1 at 0.3 eV, the lowest energy that is looked at, so no onset is given. A clear window, in which it stays under 1 just above the plasmon, is looked for only where the plasmon lies under 5 eV.", "At 633 nm, by axis, ε is −5.7 + 17i across c and −23 + 16i along c. Depending on the polarisation, it reflects 59% across c and 80% along c, a contrast of 21 points.", "Between 0.5 and 5 eV, a small sphere of it in water absorbs with its most prominent peak at 3.27 eV, where its cross-section for each volume is 88 μm² per μm³ and ε is −2.7 + 3.7i for the polarisation that absorbs most. The sphere's plasmon needs ε₁ near −3.5 and a small ε₂.", "From 0.42 eV to 0.58 eV the crystal is hyperbolic: ε₁ is negative for one polarisation and positive for another, and in both larger in size than ε₂. The loss matters least at 0.48 eV, where ε is −73 + 37i across c and 66 + 39i along c. Its lower end is set by the positive ε₁, and just beyond it ε is 22 + 28i along c. Its upper end is set by the positive ε₁, and just beyond it ε is 88 + 92i along c."]}, "run_times": {"this_property": ["r²SCAN single point with independent-particle optics (5 atoms, 588 k-points, 294-point k-mesh for the optics, 73 bands, k·p interpolation between the k-points): 34 s on 4 vCPUs (AMD EPYC)."]}}